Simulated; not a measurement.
{"formula": "CuSbS2", "space_group": "Pnma", "property": "a U for most anions' p and metals' d shells, and the gap", "method": {"name": "ACBN0, starting from the crystal as relaxed in r²SCAN+rVV10", "program": "Octopus 16.4; Quantum ESPRESSO 7.5", "run_in": "PBEsol+U by ACBN0", "as_run": ["Octopus calculated a U, less its J, for each shell below, from its own orbitals and occupations by ACBN0, self-consistently in PBEsol, without spin or spin–orbit coupling and with no atom moved."], "by_quantity": ["band gap: PBEsol with ACBN0's U's"], "in_general": "ACBN0 gives most anions' p shells and most metals' filled or filling d shells a U, from their Hartree–Fock energy, self-consistently in PBEsol without spin–orbit coupling. Its orbitals aren't orthogonalised, which can change gaps by 1 eV. A magnet starts from its ground state's order, and its orbitals' states aren't searched. On 67 crystals, four magnetic, our tests missed measured gaps by 0.5 eV on average, and by up to 2.4. Octopus calculates the U's and the bands, and Quantum ESPRESSO checks the gap with the same U's. Our own scripts read the gaps from them."}, "notes": ["Octopus calculated a U, less its J, for each shell below, from its own orbitals and occupations by ACBN0, self-consistently in PBEsol, without spin or spin–orbit coupling and with no atom moved.", "The band edges were sought on the k-mesh, and at the ground state's own edges and nearest valleys."], "structure": {"cell": {"a": 6.045, "b": 3.772, "c": 14.409}, "sites": [["Cu", "4c", 0.2458, 0.25, 0.1736], ["Sb", "4c", 0.2738, 0.25, 0.9364], ["S", "4c", 0.1216, 0.25, 0.3224], ["S", "4c", 0.378, 0.25, 0.5986]], "relaxed_in": "r²SCAN+rVV10", "starting_structure": "a measured one from the Crystallography Open Database"}, "values": {"band_gap_by_ACBN0_in_eV": 1.15, "mean_U_of_the_most_electronegative_anion's_p_shell_by_ACBN0_in_eV": 2.2}, "notes_on_the_results": {"notes": ["Hubbard U: Cu 3d 4.80, Sb 4d 18.27, S1 3p 2.39 and S2 3p 1.97 eV. No other shell gets one. A state counts towards a U by its share on that shell, so the U is smaller, often by half, where the shell's band mixes with another.", "Band gap: those U's give 1.15 eV (Quantum ESPRESSO, which checks it, gives 1.15 eV). It is indirect, and the least direct one is 1.27 eV. In plain PBEsol, on the same structure, the gap is 0.73 eV."]}, "run_times": {"this_calculation": ["Octopus, PBEsol ACBN0 self-consistent DFT+U ground state with a second run without U (16 atoms, 32 k-points, 22×36×86 real-space grid): 78 min on 32 vCPUs (Intel Xeon)."]}}